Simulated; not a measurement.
{"formula": "RbCr4O8", "space_group": "I4/m", "property": "magnetic ground state among collinear orders", "method": {"name": "r²SCAN+U (U = 1 eV on Cr)", "program": "dft", "known_error": "On oxides and halides with a U in our tests, it told rightly whether a magnet has a net moment or is an antiferromagnet in 158 of 184, missed measured ordered moments by 0.3 μB on average, and gave an order to 10 of 11 that really have none. Its competing phases and elements may have used one too. Put on one zero, their energies agreed within 0.13 meV per atom in nine of ten, but about one magnetic run in fifty ended in another state."}, "notes": ["The moments are spins alone, and a site's is that within a sphere whose radius is about 0.4 of its atom's shortest bond.", "A label such as O1 counts that element's sites, in the structure's order.", "The polarisation is averaged over about 0.1 eV."], "caution": "Some of these results are doubtful; see the notes after them.", "structure": {"cell": {"a": 9.82, "c": 2.963}, "sites": [["Rb", "2a", 0, 0, 0], ["Cr", "8h", 0.1533, 0.3375, 0], ["O", "8h", 0.0385, 0.663, 0], ["O", "8h", 0.2947, 0.6556, 0]], "relaxed_in": "r²SCAN+U (U = 1 eV on Cr)", "starting_structure": "a measured one from the Crystallography Open Database"}, "values": {"magnetic_order": "ferromagnetic", "kind_of_order_is_decided_in_this_method": true, "net_moment_μB_per_formula_unit": 9.0, "magnetisation_T": 0.73, "site_moments_μB": {"Cr": 2.01, "O1": -0.17, "O2": -0.04}, "spin_polarisation_at_fermi_level_percent": 100, "whole_band_gap_of_the_insulating_spin_eV": 3.81, "list_of_orders": [{"order": "parallel spins", "energy_meV_per_magnetic_atom": 0}, {"order": "spins opposed in half of the Cr–Cr pairs at 2.96 Å and none at 3.44 Å", "energy_meV_per_magnetic_atom": 30}, {"order": "spins opposed in 1/8 of the Cr–Cr pairs at 2.96 Å and half at 3.44 Å", "energy_meV_per_magnetic_atom": 86}, {"order": "spins opposed in none of the Cr–Cr pairs at 2.96 Å and half at 3.44 Å", "energy_meV_per_magnetic_atom": 94}]}, "ground_state": {"method": "r²SCAN+U", "program": "dft", "energy_above_hull_meV_per_atom": 19}, "notes_on_the_results": {"notes": ["By their coarse meshes of k-points, the list's energies can be several meV off.", "The crystal's relaxation began in space group C2/m with 13 atoms in the primitive cell, and ended within 0.03 Å of the higher symmetry of space group I4/m.", "This is the lowest state found from 16 collinear starts. The list's distances and energies, per Cr, are from rougher runs with fewer k-points, on the structure relaxed from parallel spins. The list leaves out further states, from +136 up.", "The electrons with a U may settle in several states, and this is the lowest that a search found in this cell.", "It is a half-metal, with its gap in the minority spin.", "The crystal comes out as a metal with its U, which suits insulators: a U favours moments, and an order of charges or orbitals that would open a gap can be missed."]}}